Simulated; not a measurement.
{"formula": "La4NiPt", "space_group": "P2_1/m", "property": "Bader charges", "method": {"name": "r²SCAN, with Bader's analysis of the density", "program": "our DFT code", "known_error": "In our tests on over 100 crystals, our DFT code's and VASP's mean charges of an element differed by 0.01 e in the median, and by about 0.3 e at most, in perchlorates, where our DFT code's match a calculation with all the electrons."}, "notes": ["Sites are numbered by element in the order of the structure's list, and are given only where an element's atoms differ by 0.05 e or more.", "A Bader charge is not an oxidation state: in a salt it's usually smaller, and in an alloy it also counts how the atoms share the space.", "Our own script averages the atoms' charges, and gives any maximum of the density on a bond between two like atoms of a non-metal or metalloid to those atoms.", "The values leave out spin–orbit coupling."], "caution": "Some of these results are doubtful; see the notes after them.", "values": {"mean_charges_e": null}, "structure": {"cell": {"a": 6.527, "b": 7.198, "c": 7.856, "beta": 107.4}, "sites": [["La", "2e", 0.0526, 0.25, 0.3974], ["La", "2e", 0.0608, 0.25, 0.8826], ["La", "4f", 0.4936, 0.0022, 0.2571], ["Ni", "2e", 0.7303, 0.25, 0.5589], ["Pt", "2e", 0.7199, 0.25, 0.0532]], "relaxed_in": "r²SCAN", "starting_structure": "a calculated one from the Alexandria database"}, "ground_state": {"method": "r²SCAN", "program": "our DFT code", "energy_above_hull_meV_per_atom": 40, "magnetic_order": "ferromagnetic", "kind_of_order_is_decided_in_this_method": false}, "notes_on_the_results": {"notes": ["A run for this analysis departs from the ground state's: a moment differs by 0.29 μB. So one of the two isn't converged, or they are in different states. For that reason its figures, which follow, don't count as the crystal's values.", "Bader charges, in e, as each element's mean: La +0.93, Ni −1.67 and Pt −2.04.", "Where an element's atoms differ, their charges by site are: La1 +0.92, La2 +1.00 and La3 +0.90.", "The atoms' regions have mean volumes, in Å³, of: La 28.4, Ni 27.7 and Pt 34.8.", "The remaining notes are on the crystal's structure and ground state.", "The magnetic order is undecided, since a rougher run with opposed spins, which are slight within the atomic spheres, ended near or below parallel spins and wasn't followed up. DFT often gives a metal weak moments that the real one lacks, so this one's may not be real."]}, "run_times": {"this_property": ["Our DFT code, r²SCAN single point with Bader charges, 2 runs (12 atoms, 280 k-points, spin-polarised): 3.2 to 3.9 min each on 16 vCPUs."]}}